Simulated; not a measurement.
{"formula": "Sc2Mo4In3C3", "space_group": "C2/c", "property": "plasma frequency and Fermi velocity", "method": {"name": "r²SCAN", "program": "The DFT code and BoltzTraP2 26.3.1", "known_error": "In our tests on 28 metals, its plasma frequencies missed the measured ones by 13% in the median and were mostly too high, most of all in the magnets Fe and FeSn, at 1.7 and 2.6 times the measured."}, "notes": ["BoltzTraP2 interpolated the bands from 1214 irreducible k-points. The sums over the Fermi surface are at 300 K, without spin–orbit coupling. The plasma frequency is Drude's, unscreened. All electrons are taken to have one mean free path λ, which isn't calculated. Correlations that make electrons heavier are left out."], "values": {"plasma_frequency_eV": 2.1, "rms_fermi_velocity_1e5_m_per_s": 2.26, "resistivity_times_mean_free_path_1e-16_ohm_m2": 26.9, "lowest_plasma_frequency_eV": 1.83, "highest_plasma_frequency_eV": 2.32, "resistivity_times_mean_free_path_along_best_axis_1e-16_ohm_m2": 22.0, "resistivity_times_mean_free_path_along_worst_axis_1e-16_ohm_m2": 35.2}, "structure": {"cell": {"a": 9.556, "b": 5.557, "c": 14.4, "beta": 103.18}, "sites": [["Sc", "8f", 0.0463, 0.08, 0.9046], ["Mo", "8f", 0.1089, 0.4089, 0.0737], ["Mo", "8f", 0.2287, 0.4217, 0.4265], ["In", "4e", 0, 0.5367, 0.25], ["In", "8f", 0.1914, 0.107, 0.2524], ["C", "4c", 0.25, 0.25, 0], ["C", "8f", 0.0849, 0.2545, 0.4998]], "relaxed_in": "r²SCAN", "starting_structure": "a calculated one from the Open Quantum Materials Database"}, "ground_state": {"method": "r²SCAN", "program": "dft", "energy_above_hull_meV_per_atom": 1, "magnetic_order": "none"}, "notes_on_the_results": {"notes": ["The plasma frequency is 2.32 eV along b, 2.14 at 18° from [10−1] and 1.83 at 6° from [101], with a root mean square of 2.10. On their own k-mesh, these sums have 0.52 states per eV and atom at the Fermi level.", "The resistivity times λ is 22.0 × 10⁻¹⁶ Ω m² along b, 26.7 at 17° from [10−1] and 35.2 at 7° from [101], with a harmonic mean of 26.9."]}, "run_times": {"this_property": ["r²SCAN single point with band energies, 8 runs (24 atoms, 120 k-points): from 22 s (bands at 164 k-points) to 3.2 min (bands at 607 k-points) on 16 vCPUs, summing to 12 min.", "BoltzTraP2, band interpolation and Boltzmann transport, 4 runs (24 atoms, 12 bands): from 3 s (61 irreducible k-points) to 8 s (1,214 irreducible k-points) on 4 vCPUs (Intel Xeon), summing to 18 s.", "Together these used 3.3 vCPU-hours."]}}